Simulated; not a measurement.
{"formula": "Rb2TiO3", "space_group": "Cmce", "property": "refractive index and optical absorption", "method": {"name": "r²SCAN by independent particles, moved to HSE06's gap, without excitons, local fields, phonons or spin–orbit coupling", "program": "dft", "known_error": "In our tests on 54 crystals with direct gaps over 1.2 eV, it missed the refractive index measured below the gap by 3% on average, while Abbe numbers were about a quarter too high, and absorption near the edge was often only half the measured."}, "notes": ["The onsets share the error of HSE06's gap. In our tests on 35 oxides of early transition metals to which it gave over 4 eV, HSE06's gap was always wider than the measured one, mostly an edge of absorption, by 1.0 eV on average.", "The remaining notes are on the crystal's structure and ground state.", "A real form can lie above another if it is made at high pressure or temperature. DFT can also misrank two forms, as r²SCAN puts rutile above anatase, and hcp Co above bcc.", "In a wide-gap oxide of Ti, V, Nb, Ta, Mo or W, the gap in r²SCAN is typically 0 to 15% below the measured edge of absorption, by our tests."], "structure": {"cell": {"a": 6.008, "b": 11.936, "c": 13.338}, "sites": [["Rb", "8f", 0, 0.0578, 0.1368], ["Rb", "8f", 0, 0.131, 0.5738], ["Ti", "8f", 0, 0.2456, 0.33], ["O", "8e", 0.25, 0.2775, 0.25], ["O", "8f", 0, 0.1018, 0.362], ["O", "8f", 0, 0.1684, 0.9378]], "relaxed_in": "r²SCAN", "starting_structure": "a calculated one from the Materials Project"}, "values": {"refractive_index_at_long_wavelengths": 1.71, "electronic_permittivity": 2.93, "refractive_index_at_589_nm": 1.74, "refractive_index_at_589_nm_by_polarisation": {"along a": 1.69, "along b": 1.78, "along c": 1.75}, "birefringence_at_long_wavelengths": 0.089, "birefringence_at_589_nm": 0.095, "abbe_number": 38, "onset_of_direct_absorption_at_1_per_μm_eV": 5.68, "onset_above_band_gap_eV": 0.07, "onset_of_direct_absorption_at_10_per_μm_eV": 5.81, "direct_absorption_at_589_nm_per_μm": 0, "efficiency_of_an_ideal_solar_cell_0.5_μm_thick_by_direct_absorption_percent": 0.0}, "ground_state": {"method": "r²SCAN", "program": "dft", "energy_above_hull_meV_per_atom": 6, "magnetic_order": "none"}, "notes_on_the_results": {"notes": ["Every transition is moved up by 1.16 eV, which makes the least direct gap 5.64 eV, as in HSE06. The band gap in HSE06 is 5.62 eV, and without phonons nothing is absorbed between the two.", "The transition across r²SCAN's least direct gap, at Γ, is forbidden or nearly so: its Kane energy 2|p|²/m is under 0.01 eV. The first transition at that point whose mean Kane energy is 1 eV or more lies 0.16 eV higher.", "The polarisations' onsets lie close together: their spread, from where one reaches 1 per μm to where all do, is 0.06 eV.", "Up to 13 eV, the mean ε₂, smoothed, has peaks of 3.7 at 6.8 eV, 3.8 at 8.7 eV, 3.9 at 9.5 eV and 3.2 at 10.0 eV.", "The remaining notes are on the crystal's structure and ground state.", "The crystal lies 6 meV per atom above another structure of this formula, one built by analogy with a form of K₂TiO₃, in space group Cmcm."]}, "run_times": {"this_property": ["HSE06 single point with band energies (24 atoms, 18 k-points, bands at 6 k-points): 40 s on 16 vCPUs (AMD EPYC).", "r²SCAN single point with independent-particle optics, 2 runs (24 atoms, 48 k-points): 47 s (1 k-point for the optics, 69 empty bands) and 20 min (112 empty bands) on 4 vCPUs (AMD EPYC).", "Together these used 93 vCPU-minutes."]}}